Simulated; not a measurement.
{"formula": "Si3N4", "space_group": "P31c", "property": "Seebeck coefficient against doping and temperature", "of": {"carriers": "electrons"}, "method": {"name": "Boltzmann equation at a constant relaxation time, on HSE06's bands with spin–orbit coupling, as our own script fitted them to its levels and r²SCAN's", "program": "The DFT code and BoltzTraP2 26.3.1", "known_error": "In our only tests with gaps over 1 eV in r²SCAN, on three oxides and TiCoSb, whose gaps reach 2.2 eV, it fell short of all 14 measured coefficients, typically by a third."}, "notes": ["BoltzTraP2 interpolated the bands from 120 k-points that symmetry leaves distinct, and misses further points near the edges by about 1 meV.", "Each mass is that of one parabolic band with as many electrons and the same conductivity or Seebeck coefficient.", "The values without an axis are for grains of all orientations side by side.", "While one sign of carrier conducts, the coefficient depends on how the relaxation time changes with energy, and not on its length. The second set of values has scattering in proportion to the density of states, which in doped crystals missed measurements by more, nearly always falling short, and sometimes had the wrong sign.", "The highest power factor is sought among the dopings of 10¹⁷ to 10²¹ per cm³ that give the coefficient the carriers' own sign, and leave the Fermi level within 0.5 eV of the gap.", "Doping only moves the Fermi level in the static crystal's bands, which is crude at 10²¹ per cm³. Phonon drag and polarons are left out, and whether the crystal can be so doped or so heated isn't calculated.", "The remaining notes are on the crystal's structure and ground state.", "The gap in r²SCAN is typically 20 to 30% too narrow, by our tests."], "values": {"net_doping_per_cm3": [1e+18, 1e+19, 1e+20, 1e+21], "seebeck_coefficient_microvolt_per_K": {"300 K": [-520, -324, -145, -48], "600 K": [-619, -422, -232, -93], "900 K": [-683, -485, -291, -128]}, "seebeck_coefficient_with_scattering_by_density_of_states_microvolt_per_K": {"300 K": [-464, -270, -100, 6], "600 K": [-554, -357, -168, -26], "900 K": [-609, -411, -218, -58]}, "seebeck_coefficient_by_axis_microvolt_per_K": {"a": {"300 K": [-519, -323, -144, -46], "600 K": [-616, -419, -229, -87], "900 K": [-677, -479, -285, -119]}, "c": {"300 K": [-523, -327, -148, -51], "600 K": [-624, -427, -237, -103], "900 K": [-693, -495, -302, -144]}}, "conductivity_over_relaxation_time_1e18_per_ohm_m_s": {"300 K": [0.035, 0.34, 3.3, 25], "600 K": [0.031, 0.31, 3.0, 24], "900 K": [0.027, 0.27, 2.6, 22]}, "conductivity_over_relaxation_time_by_axis_1e18_per_ohm_m_s": {"a": {"300 K": [0.035, 0.34, 3.3, 25], "600 K": [0.031, 0.31, 3.0, 23], "900 K": [0.026, 0.26, 2.5, 20]}, "c": {"300 K": [0.035, 0.34, 3.4, 27], "600 K": [0.032, 0.32, 3.1, 26], "900 K": [0.029, 0.29, 2.8, 25]}}, "fermi_level_above_the_conduction_band_bottom_eV": {"300 K": [-0.09, -0.03, 0.05, 0.24], "600 K": [-0.24, -0.12, 0.01, 0.22], "900 K": [-0.42, -0.24, -0.05, 0.19]}, "conductivity_mass_in_electron_masses": {"300 K": [0.81, 0.82, 0.85, 1.1], "600 K": [0.91, 0.91, 0.94, 1.2], "900 K": [1.0, 1.0, 1.1, 1.3]}, "seebeck_mass_in_electron_masses": {"300 K": [1.2, 1.2, 1.3, 1.6], "600 K": [1.3, 1.3, 1.4, 1.7], "900 K": [1.4, 1.4, 1.5, 1.6]}, "highest_power_factor_over_relaxation_time_1e10_W_per_m_K2_s": {"300 K": 7.1, "600 K": 21, "900 K": 36}, "doping_at_that_power_factor_per_cm3": {"300 K": 1e+20, "600 K": 6e+20, "900 K": 8e+20}, "seebeck_coefficient_at_that_power_factor_microvolt_per_K": {"300 K": -131, "600 K": -113, "900 K": -142}, "gap_of_these_bands_eV": 6.13}, "structure": {"cell": {"a": 7.752, "c": 5.619}, "sites": [["Si", "6c", 0.082, 0.5125, 0], ["Si", "6c", 0.0863, 0.8328, 0.2922], ["N", "2a", 0, 0, 0.2928], ["N", "2b", "1/3", "2/3", 0.9445], ["N", "6c", 0.0034, 0.6852, 0.0386], ["N", "6c", 0.0455, 0.3902, 0.2727]], "relaxed_in": "r²SCAN", "starting_structure": "a calculated one from the Materials Project"}, "ground_state": {"method": "r²SCAN", "program": "dft", "energy_above_hull_meV_per_atom": 0, "magnetic_order": "none"}, "notes_on_the_results": {"notes": ["The bands are r²SCAN's, corrected by a fit to HSE06's own levels at 34 k-points. Near the edges the fit misses a point that is left out of it by about 1 meV, on average.", "The bands have a gap of 6.13 eV, against a gap of 5.34 eV in r²SCAN with spin–orbit coupling.", "Within 0.3 eV of their bottom, the conduction bands have minima at Γ (one valley, shared by 2 bands)."]}, "run_times": {"this_property": ["r²SCAN+SOC single point with band energies, 5 runs (28 atoms, 36 k-points): from 57 s (bands at 26 k-points) to 1.7 min (bands at 73 k-points) on 16 vCPUs (AMD EPYC), summing to 6.1 min.", "Gaussian-process model of a hybrid's correction to the bands, 3 runs: 1 to 2 s each on 4 vCPUs, summing to 4 s.", "HSE06+SOC single point with band energies, 2 runs (28 atoms, 12 k-points, light settings): 14 min (bands at 12 k-points) and 15 min (bands at 18 k-points) on 16 vCPUs.", "BoltzTraP2, band interpolation and Boltzmann transport (28 atoms, 28 bands, 120 irreducible k-points): 7 s on 4 vCPUs (Intel Xeon).", "BoltzTraP2, band interpolation and search for valleys (28 atoms, 28 bands, 120 irreducible k-points): 3 s on 4 vCPUs (Intel Xeon).", "Together these used 9.3 vCPU-hours."]}}